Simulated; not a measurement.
{"formula": "YGa3(BO3)4", "space_group": "R32", "property": "Seebeck coefficient against doping and temperature", "of": {"carriers": "electrons"}, "method": {"name": "Boltzmann equation at a constant relaxation time, on HSE06's bands with spin–orbit coupling, as our own script fitted them to its levels and r²SCAN's", "program": "The DFT code and BoltzTraP2 26.3.1", "known_error": "In our only tests with gaps over 1 eV in r²SCAN, on three oxides and TiCoSb, whose gaps reach 2.2 eV, it fell short of all 14 measured coefficients, typically by a third."}, "notes": ["BoltzTraP2 interpolated the bands from 98 k-points that symmetry leaves distinct, and misses further points near the edges by about 1 meV.", "Each mass is that of one parabolic band with as many electrons and the same conductivity or Seebeck coefficient.", "The values without an axis are for grains of all orientations side by side.", "While one sign of carrier conducts, the coefficient depends on how the relaxation time changes with energy, and not on its length. The second set of values has scattering in proportion to the density of states, which in doped crystals missed measurements by more, nearly always falling short, and sometimes had the wrong sign.", "Doping only moves the Fermi level in the static crystal's bands, which is crude at 10²¹ per cm³. Phonon drag and polarons are left out, and whether the crystal can be so doped or so heated isn't calculated.", "The remaining notes are on the crystal's structure and ground state.", "The gap in r²SCAN is typically 20 to 30% too narrow, by our tests."], "structure": {"cell": {"a": 9.45, "c": 7.433}, "sites": [["Y", "3a", 0, 0, 0], ["Ga", "9d", 0.5511, 0, 0], ["B", "3b", 0, 0, 0.5], ["B", "9e", 0.4465, 0, 0.5], ["O", "9e", 0.5919, 0, 0.5], ["O", "9e", 0.8543, 0, 0.5], ["O", "18f", 0.0272, 0.2123, 0.1832]], "relaxed_in": "r²SCAN", "starting_structure": "a calculated one from the Materials Project"}, "values": {"net_doping_per_cm3": [1e+18, 1e+19, 1e+20, 1e+21], "seebeck_coefficient_microvolt_per_K": {"300 K": [-423, -234, -107, -48], "600 K": [-566, -371, -204, -84], "900 K": [-652, -455, -268, -111]}, "seebeck_coefficient_with_scattering_by_density_of_states_microvolt_per_K": {"300 K": [-360, -173, -16, -8], "600 K": [-458, -262, -84, -2], "900 K": [-533, -335, -147, -14]}, "seebeck_coefficient_by_axis_microvolt_per_K": {"a": {"300 K": [-424, -235, -109, -50], "600 K": [-568, -374, -207, -84], "900 K": [-653, -456, -269, -108]}, "c": {"300 K": [-421, -231, -104, -43], "600 K": [-559, -365, -198, -86], "900 K": [-650, -453, -267, -119]}}, "conductivity_over_relaxation_time_1e18_per_ohm_m_s": {"300 K": [0.048, 0.48, 4.1, 24], "600 K": [0.038, 0.38, 3.3, 21], "900 K": [0.028, 0.27, 2.6, 18]}, "conductivity_over_relaxation_time_by_axis_1e18_per_ohm_m_s": {"a": {"300 K": [0.05, 0.49, 4.3, 27], "600 K": [0.04, 0.39, 3.5, 23], "900 K": [0.029, 0.29, 2.7, 19]}, "c": {"300 K": [0.045, 0.45, 3.8, 19], "600 K": [0.034, 0.34, 3.0, 18], "900 K": [0.024, 0.24, 2.2, 15]}}, "fermi_level_above_the_conduction_band_bottom_eV": {"300 K": [-0.06, 0.01, 0.12, 0.28], "600 K": [-0.19, -0.07, 0.07, 0.26], "900 K": [-0.37, -0.19, -0.01, 0.23]}, "conductivity_mass_in_electron_masses": {"300 K": [0.58, 0.59, 0.68, 1.2], "600 K": [0.74, 0.75, 0.84, 1.3], "900 K": [1.0, 1.0, 1.1, 1.6]}, "seebeck_mass_in_electron_masses": {"300 K": [0.58, 0.59, 0.84, 1.6], "600 K": [0.87, 0.89, 1.1, 1.5], "900 K": [1.1, 1.1, 1.2, 1.4]}, "highest_power_factor_over_relaxation_time_1e10_W_per_m_K2_s": {"300 K": 7.4, "600 K": 19, "900 K": 26}, "doping_at_that_power_factor_per_cm3": {"300 K": 4e+20, "600 K": 4e+20, "900 K": 5e+20}, "seebeck_coefficient_at_that_power_factor_microvolt_per_K": {"300 K": -77, "600 K": -128, "900 K": -161}, "with_a_coefficient_of_at_least_100_microvolt_per_K": {"highest_power_factor_over_relaxation_time_1e10_W_per_m_K2_s": {"300 K": 5.6}, "doping_at_that_power_factor_per_cm3": {"300 K": 1e+20}, "seebeck_coefficient_at_that_power_factor_microvolt_per_K": {"300 K": -100}}, "gap_of_these_bands_eV": 6.77}, "ground_state": {"method": "r²SCAN", "program": "dft", "energy_above_hull_meV_per_atom": 5, "magnetic_order": "none"}, "notes_on_the_results": {"notes": ["The bands are r²SCAN's, corrected by a fit to HSE06's own levels at 36 k-points. Near the edges the fit misses a point that is left out of it by about 4 meV, on average.", "The bands have a gap of 6.77 eV, against a gap of 5.56 eV in r²SCAN with spin–orbit coupling.", "Within 0.3 eV of their bottom, the conduction bands have minima at Γ (one valley) and at a point near k = (0, 0.01, 0.61) (2 valleys, 0.14 eV higher). Here k is in the reciprocal axes of the conventional cell. Valleys with a barrier of under 15 meV between them count as one.", "The highest power factor is sought among the dopings of 10¹⁷ to 10²¹ per cm³ that give the coefficient the carriers' own sign, and leave the Fermi level within 0.5 eV of the gap. At 300 K its coefficient is under 100 μV/K in size, so the carriers' own conduction of heat would leave a poor thermoelectric."]}, "run_times": {"this_property": ["r²SCAN+SOC single point with band energies, 5 runs (20 atoms, 54 k-points): from 9 s (bands at 12 k-points) to 31 s (bands at 88 k-points) on 16 vCPUs, summing to 92 s.", "Gaussian-process model of a hybrid's correction to the bands, 3 runs: 1 to 2 s each on 4 vCPUs (AMD EPYC), summing to 4 s.", "HSE06+SOC single point with band energies, 2 runs (20 atoms, 3×3×3 k-mesh, light settings): 3.1 min (bands at 18 k-points) and 5.1 min (bands at 12 k-points) on 16 vCPUs.", "BoltzTraP2, band interpolation and Boltzmann transport (20 atoms, 26 bands, 98 irreducible k-points): 9 s on 4 vCPUs (AMD EPYC).", "BoltzTraP2, band interpolation and search for valleys (20 atoms, 26 bands, 98 irreducible k-points): 2 s on 4 vCPUs (AMD EPYC).", "Together these used 2.6 vCPU-hours."]}}